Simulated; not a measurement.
{"formula": "Sr4Ag", "space_group": "Pm-3m", "property": "electric field gradients and quadrupole couplings", "method": {"name": "r²SCAN", "program": "dft", "known_error": "These runs use the DFT code's usual PAW data, as the ground state did."}, "notes": ["The gradients are for atoms at rest. Vzz is the tensor's principal value of largest size. A coupling is the size of eQVzz/h, for the isotope's tabulated quadrupole moment Q (Stone, IAEA, INDC(NDS)-0833, 2021). A site's number counts its element's sites in the structure's order.", "The gradients are those of the magnetic state, whose order, uneven filling of the orbitals or slight distortion can give a site a gradient or an asymmetry that the structure's symmetry forbids. Where it makes a site's atoms differ, the largest is given. An NQR line leaves out the hyperfine field of that order, which would split it.", "The remaining notes are on the crystal's structure and ground state.", "r²SCAN can give a metal moments that are too large, or that the real one lacks, and can choose the wrong order."], "values": {"sites": {"Sr1": {"Vzz_1e21_V_per_m2": 0.0}, "Sr2": {"Vzz_1e21_V_per_m2": -6.32, "asymmetry": 0.0, "Vzz_axis": "along ⟨100⟩ (towards a neighbouring Ag)", "isotope": "87Sr", "quadrupole_coupling_size_MHz": 46.6, "highest_NQR_line_MHz": 7.77}, "Ag": {"Vzz_1e21_V_per_m2": 0.0}}}, "structure": {"cell": {"a": 6.295}, "sites": [["Sr", "1a", 0, 0, 0], ["Sr", "3c", 0, 0.5, 0.5], ["Ag", "1b", 0.5, 0.5, 0.5]], "relaxed_in": "r²SCAN", "starting_structure": "a calculated one from the Alexandria database"}, "ground_state": {"method": "r²SCAN", "program": "dft", "energy_above_hull_meV_per_atom": null, "magnetic_order": "ferromagnetic"}, "notes_on_the_results": {"notes": ["The remaining notes are on the crystal's structure and ground state.", "We don't give the energy above the hull, which is in doubt."]}, "run_times": {"this_property": ["r²SCAN single point with electric field gradients (5 atoms, 1,458 k-points, spin-polarised): 2.2 min on 4 vCPUs (Intel Xeon).", "r²SCAN single point with electric field gradients on a coarser k-mesh as a check (5 atoms, 686 k-points, spin-polarised): 1.7 min on 4 vCPUs (Intel Xeon).", "Together these used 16 vCPU-minutes."]}}